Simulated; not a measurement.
{"formula": "CaZnGa", "space_group": "P6_3/mmc", "property": "relaxed structure and formation energy", "method": {"name": "r²SCAN", "program": "dft", "known_error": "On alloys and other crystals with few anions or none in our tests, it missed measured formation enthalpies by 0.05 eV per atom and volumes by 1.5% on average. Its competing phases and elements may have used any of our builds. Put on one zero, their energies agreed within 0.13 meV per atom in nine of ten, but about one magnetic run in fifty ended in another state."}, "notes": ["A learned potential took the relaxation's first steps, and DFT finished it. No distortion of lower symmetry was looked for, except any that an order of spins or orbitals brings, so the crystal may be unstable against one.", "The hull is built from a list of measured and predicted phases of these elements, in the same method. Most of those were relaxed by a learned potential and then loosely by DFT, which in a few left the potential's cell as it was.", "The states at the Fermi level are averaged over about 0.1 eV.", "The formation energy is relative to fcc Ca, hcp Zn and α-Ga."], "values": {"formation_energy_eV_per_atom": -0.463, "energy_above_hull_meV_per_atom": 27, "cohesive_energy_eV_per_atom": 2.59, "band_gap_eV": 0.0, "states_at_fermi_level_per_eV_per_atom": 0.4, "unenhanced_sommerfeld_coefficient_mJ_per_K2_per_mol_of_atoms": 0.93, "density_g_per_cm3": 4.58, "volume_Å3_per_atom": 21.18, "magnetic_order": "none", "dimensions_of_bonding": 3, "is_polar": false, "nearest_neighbours_Å": {"Zn–Ga": 2.57, "Ca–Zn": 3.17}, "neighbours": {"Ca": "6 Zn at 3.17 Å, 6 Ga at 3.17 Å and 2 Ca at 3.70 Å", "Zn": "3 Ga at 2.57 Å and 6 Ca at 3.17 Å", "Ga": "3 Zn at 2.57 Å and 6 Ca at 3.17 Å"}, "lowest_mixture_of_other_formulas": [{"formula": "Ca4Zn3Ga5", "space_group": "Pm", "share_of_atoms": 0.667, "formation_energy_eV_per_atom": -0.516, "structure_is_by_analogy": true}, {"formula": "Ca2Zn3Ga", "space_group": "Cm", "share_of_atoms": 0.333, "formation_energy_eV_per_atom": -0.406, "structure_is_from": "the Materials Project"}], "energy_above_that_mixture_meV_per_atom": 16}, "structure": {"cell": {"a": 4.452, "c": 7.403}, "sites": [["Ca", "2a", 0, 0, 0], ["Zn", "2c", "1/3", "2/3", 0.25], ["Ga", "2d", "1/3", "2/3", 0.75]], "relaxed_in": "r²SCAN", "before_relaxation": {"source": "a calculated one from the Alexandria database", "space_group": "P6_3/mmc", "cell": {"a": 4.507, "c": 7.409}, "sites": [["Ca", "2a", 0, 0, 0], ["Zn", "2c", "1/3", "2/3", 0.25], ["Ga", "2d", "1/3", "2/3", 0.75]]}}, "notes_on_the_results": {"notes": ["The crystal lies 27 meV per atom above another structure of this formula, one from our own calculations in space group Imm2. That structure has a formation energy of −0.490 eV per atom and 20.7 Å³ per atom, and is listed with 6 atoms in its primitive cell. On its own mesh of k-points, that structure's gap is zero in r²SCAN.", "No lower state came from starting with parallel or opposed spins."]}, "run_times": {"relaxation_and_ground_state": ["The learned potential PET-MAD, first guess at the structure, which DFT may not use (6 atoms): 14 s on 4 vCPUs (AMD EPYC).", "r²SCAN single point, 11 runs: from 6 s (6 atoms, 320 k-points, light settings) to 41 s (12 atoms, 160 k-points, spin-polarised, light settings) on 4 vCPUs (Intel Xeon), summing to 2.9 min.", "r²SCAN relaxation (6 atoms, 405 k-points, 5 steps): 15 s on 4 vCPUs (Intel Xeon).", "r²SCAN relaxation (6 atoms, 847 k-points, 5 steps): 9 s on 16 vCPUs (Intel Xeon).", "r²SCAN single point with band energies (6 atoms, 486 k-points, bands at 155 k-points): 17 s on 4 vCPUs (Intel Xeon).", "Together these used 17 vCPU-minutes."]}}